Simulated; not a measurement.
{"material": "amorphous Ta₅₅Ba₁₉Ge₁₅Si₁₁ oxide", "family": "optical oxide films and glasses", "design": {"base": "Ta", "second": "Ge", "second_percent": 15, "third": "Ba", "third_percent": 19, "fourth": "Si", "fourth_percent": 11}, "nominal_atomic_percent": {"Ba": 6.16, "Ge": 4.86, "O": 67.59, "Si": 3.57, "Ta": 17.83}, "method": "One cell of this glass, which learned potentials quenched from the melt and DFT then relaxed. One cell's values scatter about the glass's. Springs kept the hot anions from pairing. So fast a quench leaves more disorder than a real glass has, and the composition may really crystallise or unmix. VASP then calculated the cells in r²SCAN+rVV10 at one k-point, without spin. A learned potential proposes how the ions follow a strain or a field, and directions in which it slides are pinned. That can leave one cell's modulus a fifth too high. The moduli are Voigt's averages, an upper bound. Neighbours are counted within 1.32 times the cation's usual distance to its three nearest anions, and their means are over the cations. The mean bond length averages each kind of bond's median. The formation energy is from the elements' crystals and molecules, with no correction. The electrons' responses are plain r²SCAN's. The spectrum is of independent electrons on a finer mesh, with the empty bands raised by HSE06's shift. Tauc's line is fitted where α is 30,000 to 200,000 per cm, and no gap is given where it ends well below the cells' lowest transitions. The index is at 633 nm, from ε∞ in a finite field, with that spectrum's dispersion.", "check_against_measurements": {"summary": "Against measurements on dense films and bulk glasses of oxides and oxynitrides, this method's mean error, and its root-mean-square error in a change, were: density 1% low and 5% (45 cases); Young's modulus 18% low and 21% (29 cases); index 1% high and 3% (34 cases); dielectric constant κ 3% low and 37% (76 cases); Tauc gap 13% low and 23% (31 cases, and 1 with no value). Over amorphous materials of all sorts, they were 1% high and 2% for 50 bond lengths, and 1% high and 13% for 53 coordination numbers. No formation energy or thermal conductivity was compared.", "properties": {"density": {"bar": "met", "least_change_taken_as_resolved": "12%"}, "Young's modulus": {"bar": "missed, with an error in a change of 21% (23% among films), against a bar of 11% and 64% for predicting no change", "least_change_taken_as_resolved": "26%"}, "refractive index": {"bar": "missed, with an error in a change of 4.1% among films, against a bar of 3.5% and 19% for predicting no change", "least_change_taken_as_resolved": "7%"}, "dielectric constant κ": {"bar": "missed, with an error in a change of 37% (45% among films), against a bar of 15% and 90% for predicting no change", "least_change_taken_as_resolved": "57%"}, "Tauc gap": {"bar": "missed, with an error in a change of 23%, against a bar of 9% and 39% for predicting no change", "least_change_taken_as_resolved": "26%"}, "mean bond length": {"bar": "missed, with an error in a change of 2.7% among films, against a bar of 2% and 22% for predicting no change", "least_change_taken_as_resolved": "4%"}, "mean coordination number": {"bar": "missed, with an error in a change of 13% (15% among films), against a bar of 10% and 69% for predicting no change", "least_change_taken_as_resolved": "17%"}}}, "atoms_in_the_cell": {"Ba": 7, "Ge": 5, "O": 68, "Si": 3, "Ta": 18}, "density_g_per_cm3": 6.209, "youngs_modulus_gpa": 61.935, "mean_coordination": 5.394, "mean_bond_length_angstrom": 2.124, "formation_energy_ev_per_atom": -2.915, "static_dielectric_constant": 12.654, "refractive_index": 1.892, "tauc_gap_ev": 5.095, "bulk_modulus_gpa": 39.852, "shear_modulus_gpa": 24.954, "electronic_dielectric_constant": 3.469, "hse06_gap_between_levels_at_gamma_ev": 5.074, "failures": [], "structure_from_the_learned_potential": {"cubic_cell_side_angstrom": 11.586, "positions_angstrom": {"Ba": [[3.758, 6.871, 5.608], [10.11, 2.119, 4.785], [1.427, 7.274, 8.583], [3.413, 11.159, 3.391], [8.063, 3.266, 0.327], [11.535, 2.554, 9.471], [2.021, 3.59, 3.251]], "Ge": [[10.411, 8.244, 10.86], [6.597, 11.561, 1.478], [4.74, 6.8, 1.782], [6.302, 1.981, 3.463], [6.75, 5.203, 9.296]], "O": [[2.439, 0.888, 10.695], [7.215, 2.935, 6.135], [1.616, 5.384, 1.163], [9.327, 1.344, 10.558], [4.777, 3.038, 7.386], [5.265, 11.471, 0.321], [6.976, 5.561, 10.964], [9.625, 2.45, 7.626], [7.137, 0.71, 7.989], [11.253, 3.818, 0.048], [9.185, 11.481, 5.723], [6.661, 10.402, 6.119], [6.172, 10.95, 3.071], [4.999, 1.72, 4.596], [2.124, 1.491, 4.981], [2.452, 8.961, 4.393], [5.05, 10.293, 8.499], [0.863, 6.765, 5.085], [10.289, 7.538, 4.057], [7.511, 8.588, 8.086], [0.234, 0.284, 0.575], [2.302, 10.041, 0.701], [2.28, 2.397, 8.051], [7.652, 7.362, 4.372], [3.363, 8.531, 7.498], [3.398, 1.908, 1.601], [2.541, 7.022, 11.015], [6.297, 1.776, 1.722], [3.105, 11.179, 6.975], [7.479, 10.624, 9.992], [3.636, 4.227, 5.033], [7.769, 1.212, 3.998], [9.541, 8.778, 6.513], [9.969, 9.925, 11.324], [10.381, 7.7, 9.114], [0.394, 9.45, 7.662], [10.654, 0.026, 3.167], [4.579, 2.67, 10.396], [5.173, 6.386, 3.411], [2.726, 5.122, 7.705], [2.578, 4.455, 10.368], [8.711, 7.889, 1.986], [0.635, 8.419, 2.314], [11.411, 11.457, 9.615], [0.63, 8.994, 10.758], [0.187, 0.566, 6.848], [9.876, 2.251, 1.926], [9.324, 10.749, 8.204], [6.023, 5.295, 5.68], [11.402, 7.066, 0.216], [7.28, 5.503, 2.148], [11.496, 9.931, 5.024], [10.089, 6.215, 6.673], [8.282, 11.47, 1.096], [0.018, 4.115, 5.43], [7.857, 6.003, 8.234], [8.639, 9.672, 3.783], [11.205, 5.019, 2.968], [8.695, 7.742, 10.947], [3.305, 7.831, 1.845], [7.34, 3.526, 9.238], [9.314, 5.514, 0.738], [5.062, 5.224, 8.944], [4.195, 5.404, 0.805], [8.884, 4.982, 4.496], [6.025, 7.651, 0.962], [6.323, 3.692, 3.753], [2.53, 10.25, 9.379]], "Si": [[8.857, 8.096, 3.562], [2.765, 5.495, 0.008], [3.476, 9.989, 8.093]], "Ta": [[1.966, 1.066, 6.735], [4.02, 1.374, 11.558], [11.136, 5.28, 1.091], [9.309, 11.17, 10.047], [1.755, 8.263, 0.785], [5.204, 3.523, 5.617], [10.723, 10.315, 6.768], [7.828, 2.411, 7.766], [10.723, 5.604, 4.923], [3.614, 3.94, 8.716], [6.878, 10.357, 8.176], [7.073, 5.57, 4.019], [7.737, 10.979, 4.728], [1.233, 10.93, 10.717], [0.707, 8.46, 4.216], [10.173, 0.508, 1.543], [7.753, 6.815, 0.696], [9.084, 7.429, 7.763]]}}, "structure_relaxed_by_dft": {"cubic_cell_side_angstrom": 11.545, "positions_angstrom": {"Ba": [[3.775, 6.813, 5.644], [10.032, 2.135, 4.742], [1.39, 7.215, 8.549], [3.385, 11.088, 3.387], [7.898, 3.255, 0.32], [11.469, 2.565, 9.422], [2.001, 3.56, 3.247]], "Ge": [[10.391, 8.252, 10.836], [6.529, 11.422, 1.443], [4.752, 6.829, 1.795], [6.253, 1.958, 3.404], [6.701, 5.216, 9.221]], "O": [[2.432, 0.937, 10.676], [7.202, 2.854, 6.054], [1.643, 5.472, 1.187], [9.258, 1.375, 10.513], [4.806, 3.007, 7.386], [5.177, 11.335, 0.307], [6.917, 5.614, 10.887], [9.572, 2.421, 7.592], [7.086, 0.712, 8.004], [11.362, 3.787, 0.078], [9.144, 11.458, 5.687], [6.638, 10.365, 6.114], [6.131, 10.832, 3.056], [4.977, 1.679, 4.572], [2.104, 1.465, 4.936], [2.471, 8.912, 4.442], [5.013, 10.257, 8.475], [0.9, 6.717, 5.106], [10.282, 7.514, 4.097], [7.459, 8.526, 8.074], [0.214, 0.359, 0.551], [2.258, 10.041, 0.697], [2.306, 2.359, 8.038], [7.645, 7.335, 4.336], [3.323, 8.472, 7.52], [3.372, 1.883, 1.642], [2.574, 7.036, 10.959], [6.18, 1.691, 1.667], [3.082, 11.101, 6.895], [7.437, 10.578, 9.987], [3.621, 4.186, 5.037], [7.73, 1.177, 3.901], [9.486, 8.748, 6.467], [9.923, 9.928, 11.34], [10.354, 7.71, 9.087], [0.388, 9.395, 7.613], [10.598, 0.05, 3.14], [4.612, 2.682, 10.418], [5.191, 6.381, 3.419], [2.673, 5.06, 7.698], [2.593, 4.443, 10.368], [8.787, 7.828, 1.963], [0.664, 8.393, 2.346], [11.334, 11.412, 9.573], [0.624, 8.987, 10.72], [0.17, 0.568, 6.842], [9.755, 2.264, 1.887], [9.236, 10.679, 8.175], [6.033, 5.229, 5.661], [11.387, 7.06, 0.229], [7.294, 5.47, 2.113], [11.453, 9.933, 5.0], [10.114, 6.183, 6.692], [8.219, 11.422, 1.062], [0.059, 4.064, 5.408], [7.843, 5.953, 8.146], [8.637, 9.649, 3.738], [11.168, 5.034, 2.966], [8.673, 7.756, 10.887], [3.326, 7.87, 1.849], [7.298, 3.537, 9.205], [9.302, 5.458, 0.628], [5.01, 5.238, 8.87], [4.222, 5.426, 0.814], [8.875, 4.956, 4.496], [6.063, 7.681, 1.007], [6.278, 3.672, 3.689], [2.492, 10.28, 9.326]], "Si": [[8.866, 8.07, 3.544], [2.791, 5.515, 0.02], [3.448, 9.955, 8.059]], "Ta": [[1.956, 1.049, 6.696], [4.024, 1.369, 0.013], [11.116, 5.258, 1.084], [9.269, 11.148, 10.025], [1.743, 8.23, 0.782], [5.198, 3.465, 5.597], [10.671, 10.301, 6.75], [7.772, 2.406, 7.734], [10.723, 5.577, 4.937], [3.594, 3.895, 8.705], [6.85, 10.309, 8.163], [7.064, 5.54, 3.999], [7.696, 10.928, 4.694], [1.235, 10.932, 10.687], [0.718, 8.427, 4.249], [10.098, 0.52, 1.509], [7.76, 6.793, 0.679], [9.057, 7.414, 7.738]]}}, "run_times": ["melt and quench on the learned potential PET-MAD-S 1.6 (with VASP's single points, to correct its pressure), 6 runs (99 to 102 atoms): 7,231 to 9,898 s each on 4 vCPUs (AMD EPYC).", "r²SCAN+rVV10 relaxation in VASP, 6 runs (99 to 102 atoms): 1,099 to 3,183 s each on 16 vCPUs (AMD EPYC).", "r²SCAN response to a field in VASP, 4 runs (99 to 102 atoms): 1,517 to 4,054 s each on 16 vCPUs (AMD EPYC, Intel Xeon).", "r²SCAN+rVV10 force constants in VASP, 4 runs (99 to 102 atoms): 1,159 to 2,604 s each on 16 vCPUs (AMD EPYC, Intel Xeon).", "r²SCAN+rVV10 elastic constants in VASP, 6 runs (99 to 102 atoms): 1,693 to 3,395 s each on 16 vCPUs (AMD EPYC).", "HSE06 levels in VASP, 4 runs (99 to 102 atoms): 218 to 445 s each on 16 vCPUs (AMD EPYC).", "r²SCAN optical spectrum in VASP, 4 runs (99 to 102 atoms): 822 to 1,632 s each on 16 vCPUs (AMD EPYC).", "r²SCAN response to a field in VASP (again, by damped steps, as the Born charges had missed their sum rule) (101 atoms): 2,562 s on 16 vCPUs (AMD EPYC)."]}